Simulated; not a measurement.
{"formula": "SrAcNiO4", "space_group": "I4mm", "property": "relaxed structure and formation energy", "method": {"name": "r²SCAN+U (U = 2.4 eV on Ni)", "program": "dft", "known_error": "On oxides and halides with a U in our tests, it missed measured formation enthalpies by 0.03 eV per atom and volumes by 1% on average."}, "notes": ["A learned potential took the relaxation's first steps, and DFT finished it. No distortion of lower symmetry was looked for, except any that an order of spins or orbitals brings, so the crystal may be unstable against one.", "The values with spin–orbit coupling rest on a further run, with no atom moved and the spins started along c. All the others leave it out.", "The hull is built from a list of measured and predicted phases of these elements, in the same method. Most of those were relaxed by a learned potential and then loosely by DFT, which in a few left the potential's cell as it was.", "The energies of the metals with a U, and of O₂, F₂ and Cl₂, each have a shift that is fitted to measured formation enthalpies.", "The states at the Fermi level are averaged over about 0.1 eV.", "A label such as O1 counts that element's sites, in the structure's order.", "The formation energy is relative to fcc Sr (ferromagnetic in r²SCAN, unlike the real metal; the moments lower that metal by about 8 meV per Sr atom), Ni's fitted energy, fcc Ac and O₂'s fitted energy.", "Our list of phases has no other structure of this formula, so none was compared.", "Actinium has no stable isotope, so this crystal is radioactive.", "r²SCAN+U can choose the wrong magnetic order, or give one to a crystal that really has none."], "caution": "Some of these results are doubtful; see the notes after them.", "structure": {"cell": {"a": 3.88, "c": 12.662}, "sites": [["Sr", "2a", 0, 0, 0], ["Ni", "2a", 0, 0, 0.3682], ["Ac", "2a", 0, 0, 0.722], ["O", "2a", 0, 0, 0.2004], ["O", "2a", 0, 0, 0.5268], ["O", "4b", 0, 0.5, 0.3609]], "relaxed_in": "r²SCAN+U (U = 2.4 eV on Ni)", "before_relaxation": {"source": "a calculated one from the Alexandria database", "space_group": "I4mm", "cell": {"a": 3.917, "c": 12.716}, "sites": [["Sr", "2a", 0, 0, 0], ["Ni", "2a", 0, 0, 0.3672], ["Ac", "2a", 0, 0, 0.7219], ["O", "2a", 0, 0, 0.1986], ["O", "2a", 0, 0, 0.5282], ["O", "4b", 0, 0.5, 0.3595]]}}, "values": {"formation_energy_eV_per_atom": -2.644, "energy_above_hull_meV_per_atom": 0, "band_gap_eV": 0.0, "states_at_fermi_level_per_eV_per_atom": 0.13, "unenhanced_sommerfeld_coefficient_mJ_per_K2_per_mol_of_atoms": 0.3, "density_g_per_cm3": 7.62, "volume_Å3_per_atom": 13.61, "magnetic_order": "ferromagnetic", "kind_of_order_is_decided_in_this_method": false, "net_moment_μB_per_formula_unit": 1.0, "formation_energy_with_spin_orbit_eV_per_atom": -2.642, "band_gap_with_spin_orbit_eV": 0.0, "states_at_fermi_level_with_spin_orbit_per_eV_per_atom": 0.13, "dimensions_of_bonding": 3, "is_polar": true, "nearest_neighbours_Å": {"Ni–O": 1.94, "Ac–O": 2.47, "Sr–O": 2.54}, "neighbours": {"Sr": "9 O (1 at 2.54, 4 at 2.62 and 4 at 2.76 Å)", "Ni": "6 O (4 at 1.94, 1 at 2.01 and 1 at 2.13 Å) [NiO₆ octahedron]", "Ac": "9 O (1 at 2.47, 4 at 2.62 and 4 at 2.76 Å)", "O1": "1 Ni at 2.13 Å, 1 Sr at 2.54 Å and 4 Ac at 2.76 Å", "O2": "1 Ni at 2.01 Å, 1 Ac at 2.47 Å and 4 Sr at 2.76 Å", "O3": "2 Ni at 1.94 Å (175° apart), 2 Ac at 2.62 Å and 2 Sr at 2.62 Å"}, "shortest_distances_of_other_pairs_Å": {"Sr–Ni": 3.21, "Ni–Ac": 3.31, "Sr–Ac": 3.52, "Sr–Sr": 3.88, "Ni–Ni": 3.88, "Ac–Ac": 3.88}, "lowest_mixture_of_other_formulas": [{"formula": "AcNiO3", "space_group": "Pm-3m", "share_of_atoms": 0.714, "formation_energy_eV_per_atom": -2.481, "structure_is_from": "the Materials Project"}, {"formula": "SrO", "space_group": "Fm-3m", "share_of_atoms": 0.286, "formation_energy_eV_per_atom": -3.05, "structure_is_from": "the Materials Project"}], "energy_above_that_mixture_meV_per_atom": 0}, "notes_on_the_results": {"notes": ["Through its 9 O, Sr shares faces with 4 Sr, 4 Ni and 1 Ac, edges with 4 Ac, and corners with 4 Sr, 1 Ni and 4 Ac. Through its 6 O, Ni shares faces with 4 Sr and 4 Ac, and corners with 1 Sr, 4 Ni (Ni–O–Ni 175°) and 1 Ac. Through its 9 O, Ac shares faces with 1 Sr, 4 Ni and 4 Ac, edges with 4 Sr, and corners with 4 Sr, 1 Ni and 4 Ac.", "The relaxed crystal is itself among the listed phases, one built by analogy with a form of SrLaNiO₄.", "The magnetic order is undecided, since the lowest states are too close to rank with confidence.", "The Ni ions lie on a symmetry axis and, by a rough count from the net moment, may have their d level partly filled, and no run started from a Jahn–Teller distortion that alternates from ion to ion. So r²SCAN+U could have missed a gap that needs such a distortion, or an order of the orbitals or charges.", "Occupations of the d shells' natural orbitals, out of 1 for each spin, with U = 2.4 eV on Ni: Ni, majority 1.00 × 3, 0.88, 0.84 and minority 1.00 × 3, 0.25, 0.23.", "The electrons with a U may settle in several states, and this is the lowest that a search found in this cell.", "Its electrons could fill whole bands, but these overlap the next by at least 1.33 eV.", "The crystal comes out as a metal with its U, which suits insulators: a U favours moments, and an order of charges or orbitals that would open a gap can be missed."]}, "run_times": {"relaxation_and_ground_state": ["The learned potential PET-OMat, first guess at the structure, which DFT may not use (7 atoms): 10 s on 4 vCPUs (AMD EPYC).", "r²SCAN+U single point, 20 runs: from 13 s (7 atoms, 75 k-points, spin-polarised, light settings) to 2.8 min (7 atoms, 972 k-points, spin-polarised) on 4 vCPUs (Intel Xeon), summing to 16 min.", "r²SCAN+U single point, 5 runs (spin-polarised): from 15 s (14 atoms, 144 k-points, light settings) to 12 min (28 atoms, 400 k-points) on 16 vCPUs (Intel Xeon), summing to 15 min.", "r²SCAN+U search for the lowest filling of the orbitals, 2 runs (7 atoms, 32 k-points, spin-polarised, light settings): 11 to 23 s each on 4 vCPUs (Intel Xeon).", "r²SCAN+U relaxation, 4 runs (spin-polarised): from 40 s (7 atoms, 400 k-points, 8 steps) to 29 min (28 atoms, 120 k-points, 9 steps) on 16 vCPUs, summing to 37 min.", "r²SCAN+U single point with band energies, 2 runs (7 atoms, 1,600 k-points, spin-polarised): 59 s (bands at 210 k-points) and 63 s (bands at 13 k-points) on 16 vCPUs (Intel Xeon).", "r²SCAN+U single point with density of states (7 atoms, 243 k-points, 1,944-point k-mesh for the density of states, spin-polarised): 20 s on 16 vCPUs (Intel Xeon).", "r²SCAN+U+SOC single point with density of states (7 atoms, 243 k-points, 1,944-point k-mesh for the density of states): 1.8 min on 16 vCPUs (Intel Xeon).", "Together these used 16 vCPU-hours."]}}